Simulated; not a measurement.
{"formula": "BiCuSnS4", "space_group": "Imma", "property": "lattice thermal conductivity", "of": {"temperature_K": 600}, "method": {"name": "the phonons' Boltzmann equation with three-phonon, four-phonon and isotope scattering but none by electrons, and wave-like tunnelling between branches, on forces from r²SCAN", "program": "The DFT code, phono3py 4.13 and FourPhonon 1.3, with our own scripts for the force constants", "known_error": "In our tests near 300 K, some in PBEsol, crystals that were too anharmonic for this method or had imaginary modes came out at 0.3 to 4 times the measured value."}, "notes": ["The crystal is taken as perfectly ordered, and any mixing of its elements on one kind of site, as in a solid solution, would usually lower the conductivity, and greatly if their masses differ widely.", "In r²SCAN the crystal has no gap, or one of under 0.1 eV. Heat that electrons carry, which is most of a good metal's, is left out, and so is their scattering of phonons. In our test, InAs, InSb and black phosphorus, whose calculated gaps are under 0.1 eV, came within 13% of their measured conductivities. Cu, TiC and θ-TaN came within 15% of the lattice's part in published calculations that have that scattering, but W was 4 times as high. Al was about 2 to 3.5 times as high as published even without it. TiN, HfN, TaC and NbC, which were checked for their high values, were 4 to 9 times as high as published lattice parts.", "The supercells' electrons are smeared by 0.2 eV, which weakens any anomaly that comes from the Fermi surface.", "Wavevectors q are in the reciprocal axes of the conventional cell.", "The vibrations are calculated without spin–orbit coupling, which can shift them with such heavy atoms.", "The remaining notes are on the crystal's structure and ground state.", "r²SCAN puts Cu's and Ag's filled d levels too high, so such a compound's gap is typically 0.6 to 1.1 eV too narrow, and can close."], "caution": "Some of these results are doubtful; see the notes after them.", "values": {"conductivity_W_per_m_K": null}, "structure": {"cell": {"a": 7.62, "b": 7.738, "c": 10.723}, "sites": [["Bi", "4c", 0.25, 0.25, 0.25], ["Cu", "4e", 0, 0.25, 0.6331], ["Sn", "4a", 0, 0, 0], ["S", "8h", 0, 0.0107, 0.7598], ["S", "8i", 0.239, 0.25, 0.9893]], "relaxed_in": "r²SCAN", "starting_structure": "a calculated one from the Alexandria database"}, "ground_state": {"method": "r²SCAN", "program": "dft", "energy_above_hull_meV_per_atom": 57, "magnetic_order": "none"}, "notes_on_the_results": {"notes": ["The conductivity isn't settled, since at 600 K the calculated widths of its phonons are on average 15.9% of their frequencies, counting none as over 100%, and we trust this perturbation theory only up to 8%. Without four-phonon scattering, whose calculated rates are unsure once they are so high, the mean width would be 10.5%. The fitted force constants give no imaginary phonon.", "The solution itself came to 0.90 W/(m K), as a mean over directions. That and the figures below may be far off, and count as no values. In our tests, crystals that were too anharmonic mostly came out at 0.4 to 0.9 times their measured conductivities, but CuI at 4 times. The force constants were fitted to the forces in 100 randomly displaced supercells, without the long-range forces of Born charges, which need a gap.", "By direction, the solution came to 0.87 W/(m K) along a, 0.91 along b and 0.93 along c.", "The heat capacity is 1.80 MJ/(m³ K). In displacements as large as classical thermal motion's, the cubic forces are 28% of the harmonic ones. The strongest bonds set that figure, which says little of a loosely held atom. Over all the modes, most of which carry little heat, the phonons' widths are on average 15.9% of their frequencies, and would be 10.5% without four-phonon scattering. Four-phonon collisions make 18% of the scattering of those that carry the heat.", "Half of the heat is carried by phonons below 27 cm⁻¹, and nine tenths below 103, in a spectrum that reaches 331. Half is carried by free paths of over 22 nm, in modes that hold 0.34% of the heat capacity. Half is carried by phonons that are faster than 1.9 km/s, and half by those that live longer than 10 ps. These medians follow whichever modes still carry the heat, so more scattering can raise them.", "By frequency, in steps of 20 cm⁻¹ from zero, the shares of the heat are 38, 37, 10, 2, 2, 1, 0, 1, 2 and 2%, with 4% above 200. By branch, counted from the lowest at each wavevector, the first 6 carry 31, 40, 9, 3, 2 and 2%, and the other 36 together 14%.", "These are the 8 modes with the largest shares of the heat on this mesh of 630 wavevectors, each with its number of equivalent wavevectors, its frequency, speed and lifetime, and their joint share: branch 2 at q = (0, 1/7, 0), ×2, 15 cm⁻¹, 2.4 km/s, 57 ps, 4.5%; branch 2 at q = (0, 0, 1/5), ×2, 15 cm⁻¹, 2.3 km/s, 60 ps, 4.5%; branch 1 at q = (1/9, 0, 0), ×2, 10 cm⁻¹, 1.9 km/s, 95 ps, 3.5%; branch 2 at q = (1/9, 0, 1/5), ×4, 17 cm⁻¹, 2.1 km/s, 36 ps, 3.5%; branch 2 at q = (1/9, 1/7, 0), ×4, 19 cm⁻¹, 2.2 km/s, 32 ps, 3.4%; branch 1 at q = (1/9, 1/7, 1/5), ×8, 19 cm⁻¹, 1.9 km/s, 24 ps, 3.3%; branch 2 at q = (0, 1/7, 1/5), ×4, 18 cm⁻¹, 1.9 km/s, 38 ps, 3.1%; branch 2 at q = (1/9, 0, 0), ×2, 11 cm⁻¹, 2.3 km/s, 53 ps, 2.8%. The modes nearest Γ also stand for the longer waves that the mesh misses, so their shares, and those of the lowest frequencies, depend on the mesh. The four-phonon rates are sampled at random, so the lifetime and share of a mode that is scattered mostly that way can be far off.", "It would be 18% higher without four-phonon scattering, the same with one isotope of each element, and the same by relaxation times. Tunnelling between modes gives 33% of it, or 0.30 W/(m K), which is left out of the shares of the heat above. Our own correction for the longest sound waves, which phono3py's mesh samples poorly, gives 12% of the conductivity. In grains of 100 nm, whose walls scatter every phonon, it is 0.74 W/(m K), or 82% as much. That includes 0.30 W/(m K) of tunnelling, which was calculated again with the walls' scattering added to the modes' widths. Of the heat in those grains, tunnelling aside, half is carried below 32 cm⁻¹ and nine tenths below 165, and the lowest three branches carry 72%. With tunnelling, the conductivity within such a grain is 0.72 W/(m K) along a, 0.74 along b and 0.77 along c. Tunnelling isn't calculated again for the mean values without four-phonon scattering and with one isotope of each element, but is held at 0.30 W/(m K).", "By the fitted force constants, the lowest optical mode at Γ is 36 cm⁻¹, with 76% of its kinetic energy on Bi and 16% on Sn; and the lowest mode of the waves that double the cell, at q = (0, 1/2, 1/2), is 30 cm⁻¹, with 83% of its kinetic energy on Bi and 12% on S. Under 40 cm⁻¹ the fit can be off by tens of cm⁻¹, and can hide a weak instability. A mode can be low because its atoms are heavy, so these shares needn't show which atom is held most loosely.", "At 600 K its phonons are strongly damped. Heat then also shifts their frequencies, which is left out, and can change the value by a third or more.", "A separate calculation of its harmonic spectrum, by frozen waves, found no imaginary mode at its own wavevectors.", "The remaining notes are on the crystal's structure and ground state.", "Spin–orbit coupling takes the ground state's density of states at the Fermi level from 0.03 to 0.09 per eV per atom."]}, "run_times": {"this_property": ["Drawing of randomly displaced supercells: 1 s on 4 vCPUs (AMD EPYC).", "r²SCAN single point, 104 runs: from 18 s (42 atoms, 32 k-points) to 98 s (70 atoms, 36 k-points) on 16 vCPUs (AMD EPYC), summing to 63 min.", "phono3py and FourPhonon, phonon Boltzmann transport with three-phonon scattering and randomly sampled four-phonon processes, after a fit of force constants to given forces (14 atoms, 630 three-phonon q-points): 4.3 min on 16 vCPUs (AMD EPYC).", "Together these used 18 vCPU-hours."]}}